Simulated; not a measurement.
{"conductor": "Mo (bcc)", "boundary": "Σ17 (334)[1-10] symmetric tilt boundary", "disorientation_deg": 61.9, "series": ["The resistance of grain boundaries in Mo (bcc): symmetric tilt about [1-10]", "The resistance of the Σ17 (334)[1-10] symmetric tilt boundary in cubic conductors"], "method": "Landauer transmission at zero bias between two semi-infinite perfect crystals, from plane-wave PAW DFT in our DFT code, in r²SCAN, PBEsol and LAK (the meta-GGA of Lebeda, Aschebrock and Kümmel), all on one structure. The junction's potential comes from a slab of 92 atoms, with about 15 Å or more of each crystal, k-points that span 38 Å or more, a Gaussian smearing of 0.1 eV and no search for lower electronic states. The program then solved that slab again with Fermi–Dirac occupations at 300 K, on k-points that it chose for an error of 1% in the resistance (357 inequivalent ones in r²SCAN, where the table of runs counts the first run's). Each crystal's potential comes from a bulk run of its own. The plane waves fade out smoothly around 450 eV in r²SCAN, 300 eV in PBEsol and 570 eV in LAK. The conductance per area, G, is averaged over the electrons' energies at 300 K, with the atoms at rest, and is summed over 448 inequivalent k-points in r²SCAN, which the program refined. With G₁ and G₂ the perfect crystals' ballistic conductances, the specific resistance is 1/G − (1/G₁ + 1/G₂)/2, a formula that takes the arriving electrons' directions to be randomised. 1 fΩ m² is 10⁻¹⁵ Ω m².", "structure_found_by": "The clean boundary is flat, ordered and at 0 K. 1,555 trials on interatomic potentials, ranked by the learned potential PET-MAD, proposed its forms. r²SCAN relaxed the best in a periodic bicrystal, whose boundaries are about 13 Å apart, and this is the lowest that ended soundly, or the simplest that ties with it. It was then set between two perfect crystals at r²SCAN's lattice, which were held at the offset of that bicrystal's grains, and r²SCAN relaxed the 20 Å between them again, in a slab with about 7 Å or more of each.", "tests": "On 15 ordered grain boundaries in 11 conductors, 25 Å of each crystal in the slab changed the resistance by at most 0.5%. Relaxing a region about 10 Å thicker around each of those boundaries changed its resistance by at most 2%. As a second code, SIESTA with TBtrans repeated 200 of our smaller ordered boundaries in PBEsol, on the same structures and by the same formula. Of those, 95 had a guest, and 183 were drawn at random. It gave no result on 2 more. Our DFT code's whole resistance differed from SIESTA's by a median 1.3%, and by at most 20%.", "lab_check": "This method missed its lab check. As a share of what measured polycrystals show for each boundary crossed, which is itself uncertain by up to twofold, the median resistance of clean coincidence boundaries was about 90% in Al, 20% in Cu and 20% in Ni. Against less certain measurements it was about 50% in Au and 80% in Mo. Aluminium's coherent twin resisted 9 times as much as in its one measurement, in each of two programs. Earlier studies by this method missed too, as real boundaries in bulk metals resisted more than the calculated ones.", "doubts": ["Some of these results are doubtful; see the notes after them."], "results": {"r²SCAN": {"specific_resistance_fOhm_m2": 0.741, "conductance_per_fOhm_m2": 0.6377, "perfect_crystal's_ballistic_conductance_per_fOhm_m2": 1.21, "percent_of_channels_reflected": 47.3, "program's_estimate_of_the_k_sum's_error_in_the_conductance_percent": 0.8}, "PBEsol": {"specific_resistance_fOhm_m2": 0.701, "conductance_per_fOhm_m2": 0.6662, "perfect_crystal's_ballistic_conductance_per_fOhm_m2": 1.25, "percent_of_channels_reflected": 46.7, "program's_estimate_of_the_k_sum's_error_in_the_conductance_percent": 0.8}, "LAK": {"specific_resistance_fOhm_m2": 0.797, "conductance_per_fOhm_m2": 0.6029, "perfect_crystal's_ballistic_conductance_per_fOhm_m2": 1.16, "percent_of_channels_reflected": 48.1, "program's_estimate_of_the_k_sum's_error_in_the_conductance_percent": 0.8}}, "range_across_methods_as_percent_of_their_mean": 12.8, "resistivity_that_one_such_boundary_across_a_line_every_10_nm_would_add_uOhm_cm": {"r²SCAN": 7.41, "PBEsol": 7.01, "LAK": 7.97}, "copper_calculated_likewise": {"boundary": "Σ5 (210)[001] symmetric tilt boundary", "specific_resistance_fOhm_m2": {"r²SCAN": 0.142, "PBEsol": 0.14, "LAK": 0.146}, "this_boundary's_over_that": {"r²SCAN": 5.2, "PBEsol": 5.0, "LAK": 5.5}}, "the_boundary": {"about": "In r²SCAN, for the clean boundary in the periodic bicrystal. A bond joins atoms within 3.8 Å. An atom is disturbed if its neighbours lie, as a root mean square, over a tenth of the shortest bond from their places in either grain.", "lattice_constants_A": [3.151, 3.151, 3.151], "energy_J_m2": 1.998, "excess_volume_A3_per_A2": 0.2, "repeat's_area_A2": 28.9, "the_boundary's_plane_is": "no mirror or glide plane", "disturbed_atoms_per_nm2": 31.1, "net_bonds_missing_per_nm2": 10.4, "shortest_distances_A": {"bicrystal": {"Mo–Mo": 2.43}, "bulk": {"Mo–Mo": 2.73}}}, "its_electrons": {"method": "r²SCAN", "percent_reflected_at_0.15_eV_below_the_Fermi_level_at_it_and_0.15_eV_above": [46, 47, 48], "least_and_most_Bader_charge_e": {"between_the_crystals": {"Mo": [-0.21, 0.11]}, "in_the_lower_crystal": {"Mo": 0.01}}}, "structure": {"repeat_in_the_plane_A": [[4.4559, 0.0, 0.0], [2.2279, 6.4955, 0.0]], "lower_crystal": {"fills_the_heights_below_A": 3.193, "vectors_A": [[-4.4559, 0.0, 0.0], [2.2279, -6.4955, 0.0], [0.0, 2.6746, 0.5404]], "atoms_A": [["Mo", 3.342, 0.375, 6.706]]}, "atoms_between_A": [["Mo", 5.57, 3.822, 3.47], ["Mo", 3.342, -0.006, 4.005], ["Mo", 3.342, 2.666, 4.537], ["Mo", 3.342, 5.339, 5.083], ["Mo", 1.114, 1.517, 5.618], ["Mo", 5.57, 4.193, 6.157], ["Mo", 3.342, 0.372, 6.709], ["Mo", 3.342, 3.039, 7.242], ["Mo", 3.342, 5.737, 7.793], ["Mo", 1.114, 1.899, 8.329], ["Mo", 5.57, 4.561, 8.828], ["Mo", 3.342, 0.776, 9.446], ["Mo", 3.342, 3.42, 9.917], ["Mo", 3.342, 6.17, 10.519], ["Mo", 1.114, 2.251, 11.099], ["Mo", 5.57, 4.911, 11.342], ["Mo", 3.342, 1.34, 12.297], ["Mo", 3.342, 3.926, 12.542], ["Mo", 5.57, 5.624, 13.668], ["Mo", 1.114, 2.973, 13.857], ["Mo", 1.114, 0.392, 14.358], ["Mo", 3.342, 4.235, 15.15], ["Mo", 3.342, 1.577, 15.438], ["Mo", 5.57, 5.356, 16.153], ["Mo", 1.114, 2.653, 16.612], ["Mo", 1.114, 0.045, 17.152], ["Mo", 3.342, 3.815, 17.734], ["Mo", 3.342, 1.165, 18.236], ["Mo", 5.57, 4.977, 18.8], ["Mo", 1.114, 2.296, 19.34], ["Mo", 3.342, 6.122, 19.875], ["Mo", 3.342, 3.442, 20.42], ["Mo", 3.342, 0.769, 20.956], ["Mo", 5.57, 4.595, 21.498], ["Mo", 1.114, 1.918, 22.032], ["Mo", 3.342, 5.746, 22.569]], "upper_crystal": {"fills_the_heights_above_A": 22.846, "vectors_A": [[4.4559, 0.0, 0.0], [-2.2279, 6.4955, 0.0], [0.0, -2.6746, 0.5404]], "atoms_A": [["Mo", 3.342, 6.121, 19.874]]}}, "notes_on_the_results": {"doubts": ["In the transmission's longer slab r²SCAN leaves a force of 0.17 eV/Å on a relaxed atom."]}, "run_times": ["r²SCAN relaxation between two leads, in our DFT code (62 atoms): 11 s on one H200.", "r²SCAN transmission in our DFT code (92 atoms): 299 s on one H200.", "PBEsol transmission in our DFT code (92 atoms): 144 s on one H200.", "LAK transmission in our DFT code (92 atoms): 428 s on one H200."]}